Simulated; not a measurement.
{"material": "amorphous In₆₁Ga₂₆Sn₁₃ oxide", "nominal_atomic_percent": {"Ga": 10.14, "In": 23.78, "O": 61.01, "Sn": 5.07}, "how_its_cells_were_made": "The learned potential PET-MAD-S 1.6 cooled 6 melts of about 100 atoms (starting temperature 3200 to 3600 K) at 71 to 80 K/ps, with its pressure corrected to DFT's, to 45% of their starting temperature, and then to 300 K in a few ps. VASP, in r²SCAN+rVV10 without spin, then relaxed each glass's atoms and volume at 0 K. Springs kept the hot anions from pairing. So fast a quench leaves more disorder than a real glass has, and the composition may really crystallise or unmix.", "cell": "Number 4 of 5. One cell's values scatter about the glass's.", "atoms_in_the_cell": {"Ga": 11, "In": 23, "O": 61, "Sn": 5}, "structure": {"method": "A learned potential's quench, last relaxed in r²SCAN+rVV10 by our DFT code.", "cubic_cell_side_angstrom": 10.894, "positions_angstrom": {"Ga": [[2.96, 9.87, 6.96], [7.32, 4.86, 0.62], [1.89, 1.92, 1.82], [5.18, 3.81, 6.65], [0.28, 8.85, 8.85], [8.06, 10.31, 9.11], [2.71, 7.57, 10.45], [1.11, 3.02, 10.12], [2.5, 1.4, 4.81], [1.18, 3.34, 6.85], [7.9, 7.24, 8.63]], "In": [[3.83, 10.39, 2.74], [0.34, 9.45, 5.29], [2.62, 6.39, 7.19], [8.16, 10.54, 5.9], [5.86, 2.01, 0.73], [5.94, 1.79, 4.48], [2.88, 0.01, 10.38], [8.56, 7.38, 5.5], [2.27, 7.18, 3.06], [9.12, 1.62, 1.0], [5.42, 5.41, 9.22], [10.68, 5.73, 8.92], [5.87, 9.52, 0.19], [7.61, 4.14, 3.45], [5.63, 7.14, 3.03], [10.06, 2.04, 4.21], [0.65, 9.42, 1.47], [8.7, 7.56, 0.54], [10.28, 1.01, 7.97], [0.19, 5.57, 4.86], [3.39, 4.33, 4.1], [7.7, 2.59, 9.04], [3.59, 4.69, 0.9]], "O": [[2.34, 5.96, 5.04], [10.16, 0.52, 5.82], [0.78, 5.43, 2.88], [6.84, 8.52, 1.88], [6.79, 5.6, 2.25], [7.34, 5.99, 10.06], [9.33, 2.94, 7.83], [9.14, 5.68, 1.13], [9.53, 9.1, 1.55], [2.1, 0.05, 1.67], [4.05, 1.16, 3.87], [4.69, 0.28, 0.95], [9.55, 0.59, 2.77], [5.35, 4.1, 4.83], [10.64, 3.62, 5.62], [5.75, 2.0, 9.43], [4.07, 4.88, 7.66], [9.85, 7.52, 9.48], [10.35, 4.08, 10.09], [1.16, 9.36, 7.29], [4.04, 8.47, 3.21], [0.95, 9.89, 10.25], [3.43, 0.15, 8.32], [8.0, 2.74, 5.08], [3.95, 6.24, 10.42], [3.91, 5.86, 2.67], [6.94, 10.85, 4.21], [8.72, 5.39, 4.83], [7.84, 3.11, 0.22], [3.66, 8.1, 6.79], [0.26, 2.4, 0.92], [10.65, 7.39, 5.72], [9.47, 3.43, 2.62], [6.4, 7.35, 4.97], [1.04, 5.07, 7.42], [6.79, 4.09, 7.6], [8.91, 5.95, 7.52], [2.6, 3.01, 5.73], [1.18, 1.83, 3.61], [1.59, 7.24, 8.96], [6.15, 10.2, 9.16], [3.11, 3.24, 2.33], [1.06, 2.24, 8.33], [3.84, 9.02, 10.58], [5.13, 10.17, 6.42], [2.26, 10.6, 5.4], [9.68, 9.93, 8.22], [6.45, 2.6, 2.64], [9.0, 0.98, 9.83], [1.66, 7.6, 1.06], [5.48, 4.14, 0.15], [2.59, 2.05, 10.77], [5.15, 1.99, 6.47], [7.68, 8.64, 10.01], [7.54, 0.72, 7.57], [7.39, 0.23, 1.07], [8.99, 9.18, 4.43], [1.07, 8.83, 3.46], [6.09, 7.02, 8.06], [1.62, 4.64, 0.2], [7.71, 8.66, 6.98]], "Sn": [[8.11, 10.05, 2.7], [5.38, 0.65, 7.94], [10.75, 4.51, 1.33], [8.57, 4.16, 6.49], [5.67, 8.28, 6.6]]}}, "density": {"method": "The volume that VASP's r²SCAN+rVV10 gave after the learned potential's quench.", "known_error": "It was 4% from the measured density (root mean square) in 45 oxide glasses and dense films.", "g_per_cm3": 6.39}, "thermal_conductivity": {"method": "Calculated by the harmonic theory of Allen and Feldman, in r²SCAN+rVV10 without spin, by our plane-wave PAW DFT code. That relaxed the cell's atoms again at its volume, to 0.003 eV/Å, and found its force constants by perturbation theory, at 500 eV and Γ. They were interpolated to 4×4×4 wavevectors, with the long-ranged forces of the Born charges. A mode's diffusivity sums its couplings to the others by the heat flux, and we gave that sum's delta function a Gaussian's standard deviation of 1 meV, which is four spacings of the lower half of the modes. The modes have Bose–Einstein statistics, and the structure is frozen at every temperature. Anharmonicity, the long free paths of sound waves, any electrons' heat and a film's interfaces are left out.", "known_error": "It usually reads low, and it failed its check on films. For about 55 bulk oxide glasses at room temperature, it gave a median 0.8 of the measured value, and 0.65 to 1.1 for eight in ten. About a quarter of those were measured as diffusivities, which we multiplied by our own heat capacities. For 19 oxide and nitride films the median was 0.8 too, but that range was 0.5 to 1.6, and it predicted the changes between one laboratory's films no better than assuming none. In–Zn and In–Ga–Zn oxides read 0.45 to 0.75, and no oxide of Hf or Zr could be checked. Other temperatures are nearly unchecked, and the cold values can be much lower still, as Si₃N₄'s was at 100 K.", "at_300_k_w_per_m_k": 0.779, "along_x_y_and_z_at_300_k_w_per_m_k": [0.771, 0.781, 0.786], "by_temperature_w_per_m_k": {"100 K": 0.446, "150 K": 0.581, "200 K": 0.673, "250 K": 0.736, "300 K": 0.779, "400 K": 0.832, "500 K": 0.861, "600 K": 0.878}}, "dielectric_response": {"method": "Perturbation theory in r²SCAN+rVV10 by our DFT code, on a shifted 2×2×2 mesh, with the ions' part from the harmonic modes at Γ. One soft mode can dominate that part in a cell.", "known_error": "These weren't themselves checked against measurements. In 356 oxide cells both constants were a median 2% above those of a method in VASP, whose static constant erred by about 25% against measured oxides. That one was 1.6 to 1.8 times too high for five of nine films with much La or Zr, and only 0.4 to 0.6 of the four highest measured constants, those of Nb₂O₅, SrTa₂O₆, LaLuO₃ and a bismuth borate.", "electronic_dielectric_constant": 4.2, "static_dielectric_constant": 14.5, "mean_born_charges_e": {"Ga": 3.0, "In": 3.27, "O": -2.09, "Sn": 3.93}}, "notes_on_the_results": {"remarks": ["One melt gave no relaxation. The relaxation stalled."]}, "run_times": ["r²SCAN+rVV10 relaxation, perturbation theory with a field and Allen–Feldman sums in our DFT code (100 atoms): 639 s on 16 vCPUs (AMD EPYC)."]}